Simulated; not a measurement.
{"formula": "MgGaAl3", "space_group": "P2_1/m", "property": "plasma frequency and Fermi velocity", "method": {"name": "r²SCAN", "program": "The DFT code and BoltzTraP2 26.3.1", "known_error": "In our tests on 28 metals, its plasma frequencies missed the measured ones by 13% in the median and were mostly too high, most of all in the magnets Fe and FeSn, at 1.7 and 2.6 times the measured."}, "notes": ["BoltzTraP2 interpolated the bands from 2277 irreducible k-points. The sums over the Fermi surface are at 300 K, without spin–orbit coupling. The plasma frequency is Drude's, unscreened. All electrons are taken to have one mean free path λ, which isn't calculated. Correlations that make electrons heavier are left out."], "values": {"plasma_frequency_eV": 6.88, "rms_fermi_velocity_1e5_m_per_s": 9.79, "resistivity_times_mean_free_path_1e-16_ohm_m2": 10.7, "lowest_plasma_frequency_eV": 5.82, "highest_plasma_frequency_eV": 7.67, "resistivity_times_mean_free_path_along_best_axis_1e-16_ohm_m2": 8.98, "resistivity_times_mean_free_path_along_worst_axis_1e-16_ohm_m2": 14.1}, "structure": {"cell": {"a": 5.46, "b": 5.466, "c": 6.149, "beta": 98.96}, "sites": [["Mg", "2e", 0.1417, 0.25, 0.1849], ["Ga", "2e", 0.9184, 0.25, 0.7115], ["Al", "2e", 0.5974, 0.25, 0.9801], ["Al", "4f", 0.3152, 0.0008, 0.6346]], "relaxed_in": "r²SCAN", "starting_structure": "a calculated one from the Alexandria database"}, "ground_state": {"method": "r²SCAN", "program": "dft", "energy_above_hull_meV_per_atom": 112, "magnetic_order": "none"}, "notes_on_the_results": {"notes": ["The plasma frequency is 7.67 eV at 8° from the normal to the bc plane, 7.02 along b and 5.82 at 8° from c, with a root mean square of 6.88. On their own k-mesh, these sums have 0.34 states per eV and atom at the Fermi level.", "The resistivity times λ is 8.98 × 10⁻¹⁶ Ω m² at 9° from the normal to the bc plane, 10.3 along b and 14.1 at 9° from c, with a harmonic mean of 10.7.", "The remaining notes are on the crystal's structure and ground state.", "The crystal's relaxation began in space group P2_1/c with 20 atoms in the primitive cell, and ended within 0.03 Å of the higher symmetry of space group P2_1/m."]}, "run_times": {"this_property": ["r²SCAN single point with band energies, 7 runs (10 atoms, 252 k-points): from 8 s (bands at 129 k-points) to 25 s (bands at 320 k-points) on 16 vCPUs, summing to 87 s.", "BoltzTraP2, band interpolation and Boltzmann transport, 4 runs (10 atoms, 7 bands): from 11 s (129 irreducible k-points) to 34 s (2,277 irreducible k-points) on 4 vCPUs (AMD EPYC), summing to 73 s.", "Together these used 28 vCPU-minutes."]}}